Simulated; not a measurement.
{"formula": "CsNpBr4", "space_group": "Cmcm", "property": "Bader charges", "method": {"name": "r²SCAN+U (U = 1 eV on Np), with Bader's analysis of the density", "program": "our DFT code", "known_error": "In our tests on over 100 crystals, our DFT code's and VASP's mean charges of an element differed by 0.01 e in the median, and by about 0.3 e at most, in perchlorates, where our DFT code's match a calculation with all the electrons."}, "notes": ["A Bader charge is not an oxidation state: in a salt it's usually smaller, and in an alloy it also counts how the atoms share the space.", "Our own script averages the atoms' charges, and gives any maximum of the density on a bond between two like atoms of a non-metal or metalloid to those atoms.", "The values leave out spin–orbit coupling.", "The remaining notes are on the crystal's structure and ground state.", "The ground state's moments on neptunium are the spins alone, without the orbital moments that spin–orbit coupling brings. The real moments on neptunium, and their order, may be quite different, or they may vanish.", "r²SCAN+U can choose the wrong magnetic order, or give one to a crystal that really has none."], "structure": {"cell": {"a": 5.9, "b": 21.546, "c": 8.342}, "sites": [["Cs", "4c", 0, 0.3345, 0.25], ["Np", "4c", 0, 0.0964, 0.25], ["Br", "4a", 0, 0, 0], ["Br", "4c", 0, 0.5906, 0.25], ["Br", "8f", 0, 0.1864, 0.0046]], "relaxed_in": "r²SCAN+U (U = 1 eV on Np)", "starting_structure": "a calculated one from the Alexandria database"}, "values": {"mean_charges_e": {"Cs": 0.88, "Np": 2.0, "Br": -0.72}, "mean_basin_volumes_Å3": {"Cs": 41.1, "Np": 22.3, "Br": 43.6}}, "ground_state": {"method": "r²SCAN+U", "program": "our DFT code", "energy_above_hull_meV_per_atom": 52, "magnetic_order": "antiferromagnetic"}, "notes_on_the_results": {"notes": ["The basins leave out 10% of the cell, where the density is under 0.001 electrons per bohr³."]}, "run_times": {"this_property": ["Our DFT code, r²SCAN+U single point with Bader charges (12 atoms, 80 k-points, spin-polarised): 65 s on 16 vCPUs (Intel Xeon)."]}}